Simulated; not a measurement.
{"material": "amorphous Zn₅₆Si₂₄In₁₂Ga₈ oxide", "family": "amorphous oxide semiconductors", "design": {"base": "Zn", "second": "In", "second_percent": 12, "third": "Si", "third_percent": 24, "fourth": "Ga", "fourth_percent": 8}, "nominal_atomic_percent": {"Ga": 3.42, "In": 5.13, "O": 57.26, "Si": 10.26, "Zn": 23.93}, "method": "One cell of this glass, which learned potentials quenched from the melt and DFT then relaxed. One cell's values scatter about the glass's. Springs kept the hot anions from pairing. So fast a quench leaves more disorder than a real glass has, and the composition may really crystallise or unmix. VASP then calculated the cells in r²SCAN+rVV10 at one k-point, without spin. A cell counts as relaxed if no force is over 0.15 eV/Å. A learned potential proposes how the ions follow a strain or a field, and directions in which it slides are pinned. That can leave one cell's modulus a fifth too high. The moduli are Voigt's averages, an upper bound. Neighbours are counted within 1.32 times the cation's usual distance to its three nearest anions, and their means are over the cations. The mean bond length averages each kind of bond's median. The formation energy is from the elements' crystals and molecules, whose runs had their own cutoff and k-meshes, with no correction. The electrons' responses are plain r²SCAN's. ε∞ is from our DFT code, by perturbation theory on a 3×3×3 mesh, with the cells as VASP had relaxed them. The ions' part of κ is VASP's, with Born charges from a finite field at one k-point. The spectrum is VASP's, of independent electrons on a 3×3×3 mesh, with the empty bands raised by HSE06's shift. Tauc's line is fitted where α is 30,000 to 200,000 per cm, and no gap is given where it ends well below the cells' lowest transitions. The index is at 633 nm, from our DFT code's ε∞, with that spectrum's dispersion.", "check_against_measurements": {"summary": "Against measurements on dense films and bulk glasses of oxides and oxynitrides, this method's mean error, and its root-mean-square error in a change, were: density 1% low and 5% (45 cases); Young's modulus 18% low and 21% (29 cases); index 1% high and 3% (34 cases); dielectric constant κ 3% low and 37% (76 cases); Tauc gap 13% low and 23% (31 cases, and 1 with no value). Over amorphous materials of all sorts, they were 1% high and 2% for 50 bond lengths, and 1% high and 13% for 53 coordination numbers. No formation energy or thermal conductivity was compared. Those cases had ε∞ from VASP's finite field at one k-point, so the index and κ with our DFT code's ε∞ haven't been compared with measurements.", "properties": {"density": {"bar": "met", "least_change_taken_as_resolved": "12%"}, "Young's modulus": {"bar": "missed, with an error in a change of 21% (23% among films), against a bar of 11% and 64% for predicting no change", "least_change_taken_as_resolved": "26%"}, "refractive index": {"bar": "missed, with an error in a change of 4.1% among films, against a bar of 3.5% and 19% for predicting no change", "least_change_taken_as_resolved": "7%"}, "dielectric constant κ": {"bar": "missed, with an error in a change of 37% (45% among films), against a bar of 15% and 90% for predicting no change", "least_change_taken_as_resolved": "57%"}, "mean bond length": {"bar": "missed, with an error in a change of 2.7% among films, against a bar of 2% and 22% for predicting no change", "least_change_taken_as_resolved": "4%"}, "mean coordination number": {"bar": "missed, with an error in a change of 13% (15% among films), against a bar of 10% and 69% for predicting no change", "least_change_taken_as_resolved": "17%"}}}, "atoms_in_the_cell": {"Ga": 3, "In": 5, "O": 56, "Si": 10, "Zn": 24}, "density_g_per_cm3": 4.819, "youngs_modulus_gpa": 92.73, "mean_coordination": 4.286, "mean_bond_length_angstrom": 1.922, "formation_energy_ev_per_atom": -2.059, "static_dielectric_constant": 10.089, "refractive_index": 1.874, "bulk_modulus_gpa": 69.143, "shear_modulus_gpa": 36.323, "electronic_dielectric_constant": 3.405, "hse06_gap_between_levels_at_gamma_ev": 2.885, "failures": [], "structure_from_the_learned_potential": {"cubic_cell_side_angstrom": 10.733, "positions_angstrom": {"Ga": [[0.768, 1.688, 0.338], [7.12, 2.055, 3.098], [0.403, 6.222, 2.552]], "In": [[1.581, 9.738, 6.936], [7.447, 5.131, 2.425], [5.502, 9.458, 6.574], [9.461, 4.412, 4.984], [5.947, 7.316, 4.376]], "O": [[3.722, 2.607, 7.692], [10.689, 10.505, 2.832], [4.921, 4.654, 9.597], [8.259, 4.801, 6.645], [4.711, 0.721, 5.984], [8.563, 5.016, 0.427], [9.076, 8.159, 0.671], [7.4, 10.263, 7.201], [1.958, 5.379, 3.358], [1.719, 9.029, 1.12], [9.202, 7.505, 7.061], [6.178, 4.195, 1.151], [3.562, 6.079, 0.788], [1.58, 1.099, 6.436], [2.454, 4.734, 9.463], [7.969, 0.929, 4.3], [10.551, 2.549, 4.806], [5.283, 2.435, 3.523], [2.311, 0.935, 0.823], [3.515, 5.671, 6.455], [8.646, 2.154, 1.939], [2.396, 2.451, 4.277], [10.489, 10.19, 7.787], [0.515, 2.842, 1.734], [10.119, 0.454, 0.089], [4.206, 7.812, 3.358], [10.668, 7.889, 3.128], [0.748, 2.308, 9.286], [6.188, 7.437, 6.397], [9.745, 5.074, 3.001], [1.383, 3.681, 6.549], [1.258, 9.387, 4.844], [6.27, 1.029, 1.567], [5.796, 1.222, 8.368], [3.599, 10.417, 2.753], [4.004, 9.808, 0.242], [9.27, 9.45, 4.805], [3.414, 3.489, 0.984], [1.15, 7.66, 7.276], [8.09, 9.744, 2.483], [0.092, 5.867, 5.745], [7.42, 6.723, 9.322], [0.536, 6.303, 0.721], [2.793, 10.445, 8.649], [3.065, 7.906, 9.292], [10.482, 5.734, 8.507], [8.335, 1.766, 8.397], [6.489, 9.443, 4.529], [7.617, 7.176, 2.883], [3.495, 8.875, 6.247], [5.234, 9.219, 8.716], [6.42, 8.503, 0.963], [7.534, 10.436, 9.849], [5.482, 5.419, 3.662], [7.644, 3.708, 4.002], [5.967, 3.074, 6.511]], "Si": [[3.613, 4.72, 10.618], [1.307, 2.407, 5.536], [10.698, 9.279, 3.899], [2.781, 10.234, 1.31], [3.767, 9.368, 9.385], [7.9, 10.087, 4.092], [10.592, 6.687, 7.162], [7.253, 0.517, 8.49], [5.015, 1.879, 7.091], [7.845, 8.296, 1.713]], "Zn": [[8.128, 0.71, 0.702], [10.535, 9.455, 1.04], [5.092, 2.649, 1.457], [9.657, 3.815, 1.347], [7.75, 3.196, 7.332], [3.821, 6.046, 2.695], [0.882, 4.168, 8.502], [7.544, 6.489, 7.391], [6.768, 8.484, 9.743], [6.69, 5.18, 10.28], [3.868, 4.544, 7.923], [3.946, 1.202, 4.178], [3.033, 8.88, 4.289], [10.084, 0.906, 8.849], [2.162, 3.507, 2.564], [2.09, 7.222, 0.102], [9.6, 6.4, 10.287], [9.081, 9.37, 6.878], [3.108, 7.248, 7.403], [5.759, 3.92, 4.792], [2.267, 1.563, 8.29], [10.107, 1.588, 3.161], [5.45, 10.023, 1.707], [1.968, 5.282, 5.4]]}}, "structure_relaxed_by_dft": {"cubic_cell_side_angstrom": 10.674, "positions_angstrom": {"Ga": [[0.758, 1.678, 0.367], [7.042, 2.055, 3.084], [0.397, 6.191, 2.507]], "In": [[1.587, 9.67, 6.909], [7.388, 5.087, 2.401], [5.473, 9.425, 6.529], [9.397, 4.394, 4.952], [5.931, 7.283, 4.347]], "O": [[3.666, 2.6, 7.664], [10.665, 10.477, 2.833], [4.926, 4.591, 9.504], [8.209, 4.794, 6.608], [4.688, 0.731, 5.96], [8.504, 4.989, 0.418], [9.031, 8.101, 0.633], [7.357, 10.249, 7.146], [1.973, 5.392, 3.316], [1.715, 8.952, 1.104], [9.149, 7.489, 7.008], [6.137, 4.093, 1.148], [3.598, 6.058, 0.747], [1.578, 1.084, 6.409], [2.456, 4.775, 9.374], [7.946, 0.944, 4.275], [10.458, 2.524, 4.821], [5.21, 2.443, 3.513], [2.325, 0.927, 0.78], [3.553, 5.639, 6.34], [8.569, 2.162, 1.918], [2.367, 2.474, 4.266], [10.45, 10.12, 7.78], [0.513, 2.825, 1.767], [10.051, 0.444, 0.116], [4.252, 7.847, 3.253], [10.574, 7.865, 3.051], [0.729, 2.317, 9.26], [6.151, 7.416, 6.362], [9.686, 5.04, 2.976], [1.36, 3.685, 6.526], [1.244, 9.277, 4.833], [6.19, 0.939, 1.615], [5.746, 1.234, 8.359], [3.528, 10.376, 2.774], [4.011, 9.73, 0.27], [9.213, 9.393, 4.774], [3.376, 3.46, 0.938], [1.165, 7.6, 7.264], [8.072, 9.691, 2.446], [0.089, 5.858, 5.683], [7.402, 6.677, 9.281], [0.526, 6.229, 0.674], [2.789, 10.377, 8.622], [3.09, 7.842, 9.224], [10.394, 5.696, 8.447], [8.287, 1.775, 8.386], [6.437, 9.417, 4.467], [7.62, 7.124, 2.901], [3.488, 8.825, 6.189], [5.238, 9.18, 8.665], [6.383, 8.389, 0.982], [7.5, 10.365, 9.805], [5.441, 5.407, 3.628], [7.576, 3.699, 4.002], [5.911, 3.096, 6.51]], "Si": [[3.619, 4.693, 10.526], [1.285, 2.399, 5.526], [10.637, 9.228, 3.87], [2.766, 10.168, 1.302], [3.777, 9.309, 9.354], [7.863, 10.046, 4.053], [10.529, 6.657, 7.112], [7.203, 0.527, 8.464], [4.97, 1.885, 7.075], [7.826, 8.222, 1.706]], "Zn": [[8.053, 0.681, 0.735], [10.485, 9.387, 1.029], [5.022, 2.554, 1.426], [9.611, 3.795, 1.324], [7.704, 3.2, 7.321], [3.825, 6.052, 2.643], [0.873, 4.154, 8.465], [7.495, 6.464, 7.355], [6.743, 8.427, 9.706], [6.673, 5.096, 10.215], [3.877, 4.53, 7.827], [3.889, 1.199, 4.168], [3.02, 8.824, 4.241], [10.022, 0.901, 8.825], [2.169, 3.515, 2.549], [2.069, 7.137, 0.038], [9.504, 6.383, 10.174], [9.036, 9.353, 6.841], [3.13, 7.191, 7.342], [5.688, 3.916, 4.782], [2.244, 1.542, 8.296], [10.021, 1.595, 3.161], [5.39, 9.837, 1.851], [1.96, 5.268, 5.347]]}}, "run_times": ["r²SCAN response to a field in our DFT code, 4 runs (96 to 103 atoms): 22 to 30 s each on one H100."]}